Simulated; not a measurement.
{"formula": "Zr2Pd2InSb", "space_group": "I-42d", "property": "band gap under pressure", "method": {"name": "r²SCAN, from cells of slightly less and more volume with the shape and atoms relaxed, at 0 K", "program": "dft", "known_error": "In our tests of r²SCAN on nine mostly stiff crystals without moments, the gap's dE/d ln V was on average 1.0 eV from the measured one and its dE/dP 7 meV per GPa, though a soft crystal's error per GPa can be many times that."}, "notes": ["The slopes leave out spin–orbit coupling, which can change them.", "The remaining notes are on the crystal's structure and ground state.", "In an intermetallic compound, boride, carbide or silicide of a transition metal, the gap in r²SCAN can be too wide as well as too narrow."], "caution": "Some of these results are doubtful; see the notes after them.", "values": {"gap_slope_with_pressure_meV_per_GPa": 6.0, "gap_slope_with_log_volume_eV": -0.76, "least_direct_gap_slope_with_log_volume_eV": -0.76, "hydrostatic_bulk_modulus_GPa": 125}, "structure": {"cell": {"a": 6.351, "c": 12.755}, "sites": [["Zr", "8c", 0, 0, 0.2455], ["Pd", "8d", 0.2559, 0.25, 0.125], ["In", "4a", 0, 0, 0], ["Sb", "4b", 0, 0, 0.5]], "relaxed_in": "r²SCAN", "starting_structure": "a calculated one from the Open Quantum Materials Database"}, "ground_state": {"method": "r²SCAN", "program": "dft", "energy_above_hull_meV_per_atom": 0, "band_gap_eV": 0.56, "band_gap_with_spin_orbit_eV": 0.53, "magnetic_order": "none"}, "notes_on_the_results": {"notes": ["With 2% less and more volume (steps of 0.02 in ln V), and the shape and atoms relaxed, the pressure changes by +2.63 and −2.39 GPa, which is a bulk modulus of 125 GPa. Each 1% of volume changes a by 0.33% and c by 0.35%.", "The r²SCAN gap changes by +15 meV when squeezed and by −15 meV when stretched, so dE/d ln V is −0.76 eV and dE/dP is 6.0 meV per GPa.", "The gap stays direct, so the least direct gap has nearly the same slope.", "A slope of under 1 eV in the volume is within the method's error, so even its sign is unsure."]}, "run_times": {"this_property": ["r²SCAN relaxation in a fixed cell, 5 runs (12 atoms, 147 k-points): from 9 s (1 step) to 18 s (4 steps) on 16 vCPUs (AMD EPYC), summing to 66 s.", "r²SCAN single point with band energies, 3 runs (12 atoms, 5×5×5 k-mesh, bands at 31 k-points): 32 to 34 s each on 4 vCPUs (AMD EPYC), summing to 99 s.", "Together these used 24 vCPU-minutes."]}}